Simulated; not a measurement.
{"material": "amorphous Al₀.₆B₀.₄O₁.₅ on SiGe", "family": "amorphous insulators on silicon, germanium and other cubic channels", "design": {"channel": "SiGe", "host": "Al", "guest": "B", "share": 0.4, "nitrogen": 0}, "what": "one periodic stack of amorphous Al₀.₆B₀.₄O₁.₅ and SiGe(001), with two interfaces", "formula": "Al36B24Ge44O106Si44", "method": "A stack is periodic, with two abrupt interfaces on SiGe(001), and has no native oxide, interlayer, hydrogen or fixed charge. The insulator has just enough extra anions to take the electrons of the faces' cut bonds. The channel is an unstrained, ordered cell of eight atoms, and not a random alloy. The insulator was melted and quenched between the faces by the learned potential PET-MAD, with every mass set to 25 u, under restraints that keep the channel whole, its back bonds free of anions, the anions apart and the film unpolarised. Then r²SCAN relaxed it for up to about eight steps at one k-point, with the channel's inner planes held, and lined up the two sides by the potentials at their atoms. The insulator's edges are medians over 6 cells of the glass alone, which PET-MAD quenched and r²SCAN relaxed. They are from PBE0 with 1/ε∞ of exact exchange, in one snapshot of PET-MAD's zero-point and 300 K vibrations. The channel's edges are HSE06's at r²SCAN's lattice, with the valence edge raised as spin–orbit coupling raises r²SCAN's. The code is our DFT code, but for the channel's lattice and spin–orbit shift and the glass's ε∞, which are VASP's.", "check_against_measurements": {"summary": "This method failed its check, against internal photoemission from one group on 12 channels and photoemission from seven groups on silicon. Between channels, a change in the insulator's conduction edge over the channel's valence edge was 0.68 eV off (root mean square), where 0.5 was allowed and predicting no change gives 0.70. A change of insulator was 0.69 eV off for electrons, against 0.64, and 0.87 for holes, against 0.92. Without silica, both were about twice as far off as predicting no change. Against internal photoemission, the conduction edges of insulators other than silica lay 0.5 eV too low on silicon, on average, and 0.5 eV too high on germanium. Barriers for holes were 0.7 eV too high on average, and Al₂O₃'s and HfO₂'s on silicon 0.9 to 2.3 eV too high. Nine of the alloy channels weren't compared, SiGe among them. The channel's gap, which the barrier for electrons subtracts, is unchecked, as are the density, the permittivity and the bonds.", "properties": {}}, "caveats": ["The potential feels no long-range field, and it sets where the ions near the interface end up, and so the interface's dipole. Melting eight pairs again in r²SCAN moved their mean barriers by up to 0.7 eV, and the standard errors leave that out.", "A stack has a gap if r²SCAN gives it over 0.3 eV at its one k-point. The others are averaged in, and the mean is unsound if they are the majority.", "By our own rule, a cell is partly crystallised if its cations' strongest Bragg peak is over half a perfect crystal's. Glassy ones have 0.15 to 0.4 of it, and some lie between.", "The hybrid's gaps of these glasses can miss those of real films by about 2 eV either way. Silica's is 9.9 eV against a measured 8.9 (Afanas'ev and Stesmans, 2000)."], "this_stack": {"electron_barrier_ev": 3.335, "hole_barrier_ev": 4.109, "r2scan_gap_at_one_k_point_ev": 1.084}, "mean_of_all_stacks": {"electron_barrier_ev": 2.544, "hole_barrier_ev": 4.9, "percent_with_a_gap": 90.0}, "partly_crystallised": false, "strongest_bragg_peak_of_the_cations": 0.161, "mean_atom_of_the_channel_faces": {"bonds_to_insulator_anions": 2.0, "bonds_to_insulator_cations": 0.0, "bonds_along_the_face": 0.0, "share_with_under_four_bonds": 0.0}, "largest_force_left_ev_angstrom": 0.099, "quench_ps": 13.8, "structure_from_learned_potential": {"lattice_angstrom": [[11.106, 0.0, 0.0], [0.0, 11.106, 0.0], [0.0, 0.0, 32.619]], "sites_fractional": [["Si", 0.0267, 0.0246, 0.4283], ["Ge", 0.2352, 0.2349, 0.4268], ["Si", 0.048, 0.5308, 0.4308], ["Ge", 0.2475, 0.7471, 0.4152], ["Si", 0.4535, 0.9543, 0.4296], ["Ge", 0.7422, 0.258, 0.4277], ["Si", 0.5282, 0.533, 0.426], ["Ge", 0.7395, 0.735, 0.421], ["Si", 0.127, 0.3827, 0.3847], ["Ge", 0.38, 0.1159, 0.3853], ["Si", 0.115, 0.8833, 0.3815], ["Ge", 0.3895, 0.6236, 0.3796], ["Si", 0.6196, 0.3827, 0.3838], ["Ge", 0.8862, 0.1357, 0.3868], ["Si", 0.6142, 0.8791, 0.3856], ["Ge", 0.8916, 0.6175, 0.3854], ["Si", 0.0062, 0.2555, 0.3417], ["Ge", 0.2469, 0.003, 0.3401], ["Si", 0.0003, 0.7501, 0.3407], ["Ge", 0.2522, 0.5002, 0.3404], ["Si", 0.502, 0.2491, 0.3424], ["Ge", 0.7487, 0.0065, 0.3443], ["Si", 0.507, 0.7548, 0.3393], ["Ge", 0.7521, 0.5009, 0.3416], ["Si", 0.1223, 0.125, 0.2979], ["Ge", 0.3778, 0.375, 0.2979], ["Si", 0.1223, 0.625, 0.2979], ["Ge", 0.3778, 0.875, 0.2979], ["Si", 0.6223, 0.125, 0.2979], ["Ge", 0.8778, 0.375, 0.2979], ["Si", 0.6223, 0.625, 0.2979], ["Ge", 0.8778, 0.875, 0.2979], ["Si", 0.0027, 0.0, 0.2554], ["Ge", 0.2472, 0.25, 0.2554], ["Si", 0.0027, 0.5, 0.2554], ["Ge", 0.2472, 0.75, 0.2554], ["Si", 0.5027, 0.0, 0.2554], ["Ge", 0.7472, 0.25, 0.2554], ["Si", 0.5027, 0.5, 0.2554], ["Ge", 0.7472, 0.75, 0.2554], ["Si", 0.1223, 0.375, 0.2128], ["Ge", 0.3778, 0.125, 0.2128], ["Si", 0.1223, 0.875, 0.2128], ["Ge", 0.3778, 0.625, 0.2128], ["Si", 0.6223, 0.375, 0.2128], ["Ge", 0.8778, 0.125, 0.2128], ["Si", 0.6223, 0.875, 0.2128], ["Ge", 0.8778, 0.625, 0.2128], ["Si", 0.0027, 0.25, 0.1702], ["Ge", 0.2472, 0.0, 0.1702], ["Si", 0.0027, 0.75, 0.1702], ["Ge", 0.2472, 0.5, 0.1702], ["Si", 0.5027, 0.25, 0.1702], ["Ge", 0.7472, 0.0, 0.1702], ["Si", 0.5027, 0.75, 0.1702], ["Ge", 0.7472, 0.5, 0.1702], ["Si", 0.1223, 0.125, 0.1277], ["Ge", 0.3778, 0.375, 0.1277], ["Si", 0.1223, 0.625, 0.1277], ["Ge", 0.3778, 0.875, 0.1277], ["Si", 0.6223, 0.125, 0.1277], ["Ge", 0.8778, 0.375, 0.1277], ["Si", 0.6223, 0.625, 0.1277], ["Ge", 0.8778, 0.875, 0.1277], ["Si", 0.0093, 0.999, 0.0871], ["Ge", 0.2502, 0.2427, 0.0849], ["Si", 0.0053, 0.5015, 0.0849], ["Ge", 0.2509, 0.7419, 0.0841], ["Si", 0.5074, 0.9962, 0.0853], ["Ge", 0.7465, 0.2469, 0.0849], ["Si", 0.5112, 0.4949, 0.0849], ["Ge", 0.7498, 0.7406, 0.0847], ["Si", 0.1232, 0.3697, 0.0449], ["Ge", 0.3856, 0.1186, 0.0418], ["Si", 0.1218, 0.8725, 0.0441], ["Ge", 0.391, 0.6176, 0.043], ["Si", 0.6238, 0.3682, 0.0394], ["Ge", 0.8867, 0.1239, 0.0473], ["Si", 0.6205, 0.8628, 0.0442], ["Ge", 0.8858, 0.6249, 0.0399], ["Si", 0.9928, 0.2555, 0.0036], ["Ge", 0.2808, 0.9594, 0.002], ["Si", 0.9742, 0.7889, 0.0007], ["Ge", 0.2703, 0.4754, 0.0046], ["Si", 0.4759, 0.2651, 0.9984], ["Ge", 0.7629, 0.9864, 0.0101], ["Si", 0.4937, 0.7531, 0.9984], ["Ge", 0.7868, 0.4624, 0.9995], ["O", 0.8105, 0.5868, 0.7458], ["O", 0.5022, 0.4642, 0.9199], ["O", 0.1792, 0.9684, 0.7391], ["O", 0.8605, 0.8266, 0.7877], ["O", 0.6996, 0.1983, 0.5461], ["O", 0.8476, 0.4225, 0.6948], ["O", 0.126, 0.8149, 0.7009], ["O", 0.0807, 0.0328, 0.6447], ["O", 0.7055, 0.5932, 0.883], ["O", 0.6317, 0.6269, 0.4414], ["O", 0.8716, 0.6763, 0.6635], ["Al", 0.6395, 0.2927, 0.803], ["Al", 0.8259, 0.9519, 0.7499], ["O", 0.477, 0.2388, 0.8738], ["O", 0.0636, 0.0448, 0.8956], ["Al", 0.6313, 0.1289, 0.9307], ["B", 0.7937, 0.0921, 0.8204], ["Al", 0.29, 0.8524, 0.7115], ["Al", 0.4592, 0.4575, 0.5761], ["Al", 0.1558, 0.6576, 0.6864], ["B", 0.8042, 0.1095, 0.659], ["O", 0.6239, 0.3309, 0.6726], ["Al", 0.2179, 0.3043, 0.5251], ["O", 0.7487, 0.5032, 0.9474], ["O", 0.1476, 0.6354, 0.4414], ["B", 0.1919, 0.8235, 0.5509], ["O", 0.5277, 0.2386, 0.4869], ["Al", 0.3987, 0.302, 0.9168], ["O", 0.3131, 0.1254, 0.7465], ["Al", 0.1038, 0.6183, 0.9385], ["Al", 0.7516, 0.7191, 0.7673], ["O", 0.6078, 0.4336, 0.8187], ["O", 0.9918, 0.5198, 0.9201], ["B", 0.0431, 0.5454, 0.8755], ["O", 0.9478, 0.5639, 0.5811], ["O", 0.2436, 0.2348, 0.9093], ["B", 0.4271, 0.2357, 0.836], ["O", 0.5791, 0.9134, 0.6658], ["Al", 0.6474, 0.2141, 0.7118], ["O", 0.384, 0.8439, 0.9855], ["O", 0.6743, 0.0247, 0.5809], ["B", 0.5174, 0.4055, 0.6653], ["O", 0.3091, 0.6865, 0.7086], ["O", 0.1283, 0.0438, 0.8255], ["O", 0.7464, 0.206, 0.8362], ["O", 0.0452, 0.8682, 0.8526], ["O", 0.5334, 0.1123, 0.7237], ["O", 0.3279, 0.4259, 0.8866], ["O", 0.8207, 0.9961, 0.6414], ["O", 0.312, 0.2602, 0.8267], ["B", 0.4932, 0.7233, 0.583], ["O", 0.3417, 0.3834, 0.5453], ["O", 0.6814, 0.0774, 0.9774], ["B", 0.521, 0.9513, 0.8901], ["O", 0.0723, 0.2496, 0.8342], ["B", 0.7783, 0.261, 0.8755], ["O", 0.9339, 0.5546, 0.8524], ["Al", 0.6936, 0.347, 0.5236], ["B", 0.7274, 0.6859, 0.8543], ["O", 0.1266, 0.1223, 0.4449], ["O", 0.7295, 0.2335, 0.9106], ["O", 0.0575, 0.5706, 0.713], ["O", 0.4816, 0.4146, 0.6257], ["O", 0.8602, 0.023, 0.845], ["Al", 0.2641, 0.0113, 0.5494], ["O", 0.8689, 0.8811, 0.987], ["O", 0.5046, 0.1626, 0.5748], ["O", 0.8944, 0.3498, 0.9856], ["O", 0.656, 0.1271, 0.4436], ["O", 0.9639, 0.9559, 0.4665], ["O", 0.8202, 0.2128, 0.6372], ["Al", 0.574, 0.8245, 0.7117], ["O", 0.1048, 0.4442, 0.8585], ["B", 0.0755, 0.9117, 0.7211], ["Al", 0.4339, 0.592, 0.7244], ["O", 0.8148, 0.7995, 0.4633], ["B", 0.6206, 0.1286, 0.5693], ["Al", 0.9627, 0.9696, 0.6174], ["O", 0.9501, 0.06, 0.5711], ["O", 0.2389, 0.9965, 0.9483], ["O", 0.4499, 0.7704, 0.8021], ["O", 0.8563, 0.3566, 0.8727], ["O", 0.7672, 0.069, 0.781], ["O", 0.3273, 0.0675, 0.5962], ["Al", 0.0339, 0.1687, 0.5434], ["B", 0.3094, 0.9366, 0.9157], ["O", 0.7811, 0.4558, 0.6109], ["O", 0.6885, 0.3118, 0.7521], ["O", 0.7891, 0.962, 0.5083], ["O", 0.4718, 0.1267, 0.6457], ["Al", 0.2113, 0.3244, 0.8621], ["O", 0.7107, 0.8491, 0.736], ["O", 0.4058, 0.5811, 0.7812], ["O", 0.7964, 0.7755, 0.8664], ["Al", 0.8877, 0.8688, 0.8381], ["O", 0.6732, 0.6716, 0.8152], ["B", 0.4253, 0.4999, 0.8878], ["Al", 0.0534, 0.6737, 0.5957], ["Al", 0.9093, 0.5741, 0.7003], ["O", 0.5121, 0.858, 0.8626], ["O", 0.4413, 0.984, 0.8092], ["O", 0.2457, 0.7116, 0.813], ["Al", 0.4384, 0.3643, 0.4982], ["O", 0.049, 0.7429, 0.9623], ["Al", 0.4482, 0.0863, 0.7691], ["B", 0.556, 0.1349, 0.4678], ["O", 0.4525, 0.4786, 0.4629], ["O", 0.7716, 0.341, 0.475], ["O", 0.3657, 0.3551, 0.9817], ["O", 0.4223, 0.9813, 0.9144], ["O", 0.5249, 0.8294, 0.5905], ["Al", 0.1762, 0.7699, 0.8566], ["O", 0.3195, 0.9424, 0.6671], ["O", 0.6215, 0.0122, 0.896], ["O", 0.5634, 0.6875, 0.9611], ["Al", 0.6135, 0.5743, 0.9282], ["B", 0.3572, 0.6891, 0.7995], ["Al", 0.9292, 0.3574, 0.5036], ["Al", 0.4621, 0.0154, 0.6841], ["O", 0.7437, 0.7755, 0.6163], ["Al", 0.817, 0.0833, 0.5392], ["B", 0.8528, 0.9066, 0.4792], ["O", 0.067, 0.3286, 0.5372], ["Al", 0.8443, 0.5043, 0.8981], ["O", 0.3539, 0.8528, 0.4406], ["O", 0.1123, 0.1615, 0.7674], ["O", 0.2852, 0.2989, 0.476], ["O", 0.4557, 0.6181, 0.576], ["O", 0.4387, 0.9028, 0.7278], ["O", 0.5656, 0.6753, 0.7249], ["O", 0.5041, 0.2169, 0.9514], ["O", 0.4627, 0.4593, 0.6975], ["B", 0.2008, 0.0892, 0.7511], ["B", 0.4361, 0.1206, 0.6073], ["O", 0.9122, 0.1916, 0.5104], ["B", 0.8566, 0.4856, 0.5799], ["O", 0.2227, 0.5491, 0.9611], ["O", 0.8302, 0.4219, 0.542], ["B", 0.4652, 0.8757, 0.8244], ["O", 0.5599, 0.4174, 0.5361], ["O", 0.1721, 0.9135, 0.583], ["B", 0.0777, 0.9932, 0.8594], ["Al", 0.8088, 0.4209, 0.7484], ["O", 0.7634, 0.1136, 0.6986], ["Al", 0.9712, 0.3878, 0.8314], ["O", 0.486, 0.0311, 0.4716], ["O", 0.9561, 0.8054, 0.6124], ["O", 0.1554, 0.6497, 0.6342], ["O", 0.5051, 0.2067, 0.8019], ["B", 0.8523, 0.7497, 0.6318], ["Al", 0.2183, 0.9843, 0.63], ["Al", 0.7763, 0.3583, 0.6514], ["O", 0.9989, 0.4543, 0.4687], ["O", 0.0681, 0.1787, 0.9713], ["O", 0.2704, 0.8754, 0.5232], ["O", 0.2592, 0.8587, 0.8904], ["Al", 0.6592, 0.9041, 0.6184], ["O", 0.1338, 0.7207, 0.5516], ["O", 0.1222, 0.6475, 0.8849], ["B", 0.1036, 0.156, 0.8091], ["O", 0.4564, 0.5921, 0.8634], ["Al", 0.1478, 0.1252, 0.9299], ["Al", 0.5381, 0.5694, 0.8175], ["O", 0.9642, 0.949, 0.7253], ["O", 0.1899, 0.1426, 0.5353], ["O", 0.902, 0.3755, 0.7859]]}, "structure_after_r2scan": {"lattice_angstrom": [[11.106, 0.0, 0.0], [0.0, 11.106, 0.0], [0.0, 0.0, 32.619]], "sites_fractional": [["Si", 0.0198, 0.0213, 0.4265], ["Ge", 0.2291, 0.2295, 0.4248], ["Si", 0.0421, 0.5287, 0.4287], ["Ge", 0.2428, 0.747, 0.4149], ["Si", 0.4509, 0.9557, 0.4272], ["Ge", 0.7379, 0.2567, 0.425], ["Si", 0.5229, 0.5279, 0.4245], ["Ge", 0.7329, 0.7298, 0.4205], ["Si", 0.1251, 0.3803, 0.3843], ["Ge", 0.3757, 0.116, 0.384], ["Si", 0.1118, 0.8813, 0.381], ["Ge", 0.3847, 0.6241, 0.3797], ["Si", 0.6164, 0.3808, 0.3824], ["Ge", 0.8824, 0.1348, 0.3857], ["Si", 0.6122, 0.8759, 0.3857], ["Ge", 0.8865, 0.6186, 0.3849], ["Si", 0.0046, 0.2545, 0.3409], ["Ge", 0.2442, 0.9998, 0.3394], ["Si", 0.9981, 0.7484, 0.34], ["Ge", 0.2504, 0.4982, 0.34], ["Si", 0.4997, 0.2477, 0.3413], ["Ge", 0.746, 0.0032, 0.3437], ["Si", 0.5046, 0.7532, 0.339], ["Ge", 0.7507, 0.4994, 0.3408], ["Si", 0.1223, 0.125, 0.2979], ["Ge", 0.3778, 0.375, 0.2979], ["Si", 0.1223, 0.625, 0.2979], ["Ge", 0.3778, 0.875, 0.2979], ["Si", 0.6223, 0.125, 0.2979], ["Ge", 0.8778, 0.375, 0.2979], ["Si", 0.6223, 0.625, 0.2979], ["Ge", 0.8778, 0.875, 0.2979], ["Si", 0.0027, 0.0, 0.2554], ["Ge", 0.2472, 0.25, 0.2554], ["Si", 0.0027, 0.5, 0.2554], ["Ge", 0.2472, 0.75, 0.2554], ["Si", 0.5027, 0.0, 0.2554], ["Ge", 0.7472, 0.25, 0.2554], ["Si", 0.5027, 0.5, 0.2554], ["Ge", 0.7472, 0.75, 0.2554], ["Si", 0.1223, 0.375, 0.2128], ["Ge", 0.3778, 0.125, 0.2128], ["Si", 0.1223, 0.875, 0.2128], ["Ge", 0.3778, 0.625, 0.2128], ["Si", 0.6223, 0.375, 0.2128], ["Ge", 0.8778, 0.125, 0.2128], ["Si", 0.6223, 0.875, 0.2128], ["Ge", 0.8778, 0.625, 0.2128], ["Si", 0.0027, 0.25, 0.1702], ["Ge", 0.2472, 0.0, 0.1702], ["Si", 0.0027, 0.75, 0.1702], ["Ge", 0.2472, 0.5, 0.1702], ["Si", 0.5027, 0.25, 0.1702], ["Ge", 0.7472, 0.0, 0.1702], ["Si", 0.5027, 0.75, 0.1702], ["Ge", 0.7472, 0.5, 0.1702], ["Si", 0.1223, 0.125, 0.1277], ["Ge", 0.3778, 0.375, 0.1277], ["Si", 0.1223, 0.625, 0.1277], ["Ge", 0.3778, 0.875, 0.1277], ["Si", 0.6223, 0.125, 0.1277], ["Ge", 0.8778, 0.375, 0.1277], ["Si", 0.6223, 0.625, 0.1277], ["Ge", 0.8778, 0.875, 0.1277], ["Si", 0.0054, 0.0027, 0.0869], ["Ge", 0.2485, 0.2455, 0.0848], ["Si", 0.0028, 0.5044, 0.0849], ["Ge", 0.2481, 0.7452, 0.0842], ["Si", 0.5042, 0.9995, 0.0851], ["Ge", 0.744, 0.2491, 0.0847], ["Si", 0.5076, 0.498, 0.0845], ["Ge", 0.7478, 0.7431, 0.0845], ["Si", 0.1207, 0.3734, 0.0449], ["Ge", 0.3819, 0.1227, 0.0404], ["Si", 0.118, 0.8755, 0.0437], ["Ge", 0.3859, 0.6213, 0.0422], ["Si", 0.6202, 0.3711, 0.0383], ["Ge", 0.8818, 0.1263, 0.0458], ["Si", 0.6179, 0.8671, 0.0439], ["Ge", 0.8834, 0.6281, 0.0387], ["Si", 0.9889, 0.2623, 0.004], ["Ge", 0.2756, 0.9647, 0.0017], ["Si", 0.9715, 0.7934, 0.9997], ["Ge", 0.2631, 0.4811, 0.0034], ["Si", 0.4706, 0.2709, 0.9969], ["Ge", 0.7578, 0.9887, 0.0082], ["Si", 0.4883, 0.7602, 0.9987], ["Ge", 0.7827, 0.4664, 0.9984], ["O", 0.7937, 0.6026, 0.7452], ["O", 0.4964, 0.4777, 0.9177], ["O", 0.1557, 0.9678, 0.7375], ["O", 0.8543, 0.8499, 0.7856], ["O", 0.6919, 0.1846, 0.5451], ["O", 0.8194, 0.4379, 0.6941], ["O", 0.1019, 0.823, 0.6954], ["O", 0.0717, 0.0394, 0.6369], ["O", 0.701, 0.6135, 0.8836], ["O", 0.6273, 0.6202, 0.4404], ["O", 0.8462, 0.6903, 0.6612], ["Al", 0.6227, 0.3077, 0.8013], ["Al", 0.7977, 0.9736, 0.7438], ["O", 0.4658, 0.2605, 0.8721], ["O", 0.0533, 0.0545, 0.8974], ["Al", 0.6266, 0.1367, 0.9286], ["B", 0.7772, 0.108, 0.8186], ["Al", 0.2675, 0.8538, 0.709], ["Al", 0.4479, 0.4433, 0.5751], ["Al", 0.1299, 0.6644, 0.6817], ["B", 0.793, 0.1051, 0.6625], ["O", 0.6017, 0.3278, 0.6734], ["Al", 0.2098, 0.2969, 0.523], ["O", 0.7434, 0.5099, 0.9462], ["O", 0.1413, 0.6338, 0.4395], ["B", 0.1706, 0.8191, 0.5455], ["O", 0.5316, 0.2391, 0.4865], ["Al", 0.3904, 0.3174, 0.9173], ["O", 0.2923, 0.1185, 0.7522], ["Al", 0.0996, 0.6289, 0.9363], ["Al", 0.7532, 0.7375, 0.7693], ["O", 0.5979, 0.4559, 0.8104], ["O", 0.9848, 0.5339, 0.9178], ["B", 0.0342, 0.5604, 0.8731], ["O", 0.9225, 0.5636, 0.5786], ["O", 0.2352, 0.2462, 0.9086], ["B", 0.4126, 0.254, 0.835], ["O", 0.5588, 0.9127, 0.6647], ["Al", 0.6324, 0.2116, 0.7126], ["O", 0.3786, 0.85, 0.9847], ["O", 0.6407, 0.0146, 0.5829], ["B", 0.4933, 0.3993, 0.6656], ["O", 0.2807, 0.6885, 0.7046], ["O", 0.138, 0.0637, 0.8301], ["O", 0.7309, 0.2231, 0.8346], ["O", 0.0399, 0.8867, 0.8504], ["O", 0.512, 0.1147, 0.7231], ["O", 0.3161, 0.4411, 0.8877], ["O", 0.8186, 0.0011, 0.6428], ["O", 0.2982, 0.2803, 0.8257], ["B", 0.4601, 0.7091, 0.5815], ["O", 0.3332, 0.3732, 0.5435], ["O", 0.6772, 0.0733, 0.9733], ["B", 0.5174, 0.9594, 0.8881], ["O", 0.0584, 0.2625, 0.8337], ["B", 0.7672, 0.2753, 0.8738], ["O", 0.9243, 0.5699, 0.8505], ["Al", 0.6796, 0.3341, 0.5205], ["B", 0.723, 0.705, 0.8543], ["O", 0.1217, 0.1164, 0.4433], ["O", 0.7236, 0.2437, 0.9093], ["O", 0.0321, 0.5795, 0.7089], ["O", 0.4638, 0.4096, 0.6254], ["O", 0.8552, 0.0467, 0.8419], ["Al", 0.2548, 0.003, 0.5452], ["O", 0.864, 0.8827, 0.9858], ["O", 0.4965, 0.1733, 0.5754], ["O", 0.8907, 0.3546, 0.9842], ["O", 0.6511, 0.1259, 0.441], ["O", 0.9529, 0.9519, 0.4639], ["O", 0.8008, 0.2158, 0.6452], ["Al", 0.5539, 0.8219, 0.7105], ["O", 0.0948, 0.4587, 0.8558], ["B", 0.051, 0.9166, 0.7174], ["Al", 0.4052, 0.5912, 0.7199], ["O", 0.8111, 0.7886, 0.4633], ["B", 0.6072, 0.1227, 0.5694], ["Al", 0.9478, 0.9734, 0.6143], ["O", 0.9352, 0.0595, 0.5669], ["O", 0.2374, 0.0064, 0.9475], ["O", 0.4516, 0.7665, 0.8023], ["O", 0.8442, 0.3719, 0.8707], ["O", 0.7395, 0.0781, 0.781], ["O", 0.3234, 0.0591, 0.5913], ["Al", 0.0246, 0.1672, 0.5407], ["B", 0.306, 0.9456, 0.915], ["O", 0.761, 0.4479, 0.6087], ["O", 0.6779, 0.3139, 0.7508], ["O", 0.775, 0.9588, 0.5042], ["O", 0.4493, 0.1281, 0.645], ["Al", 0.2004, 0.3398, 0.8627], ["O", 0.6877, 0.8525, 0.7371], ["O", 0.3848, 0.5926, 0.777], ["O", 0.7932, 0.7959, 0.8649], ["Al", 0.8817, 0.8918, 0.8361], ["O", 0.6703, 0.6885, 0.8153], ["B", 0.4165, 0.512, 0.8862], ["Al", 0.0274, 0.6759, 0.5913], ["Al", 0.8833, 0.5875, 0.698], ["O", 0.5105, 0.8606, 0.8625], ["O", 0.4464, 0.9822, 0.8071], ["O", 0.2382, 0.7369, 0.8094], ["Al", 0.431, 0.3593, 0.4968], ["O", 0.0469, 0.7531, 0.9607], ["Al", 0.4349, 0.0931, 0.7703], ["B", 0.5537, 0.1347, 0.4661], ["O", 0.4463, 0.4721, 0.4611], ["O", 0.7637, 0.3373, 0.4729], ["O", 0.3609, 0.3616, 0.9792], ["O", 0.4205, 0.9869, 0.9135], ["O", 0.486, 0.8167, 0.5897], ["Al", 0.1687, 0.7859, 0.8547], ["O", 0.3007, 0.9454, 0.6653], ["O", 0.6137, 0.0284, 0.8907], ["O", 0.5573, 0.6964, 0.9609], ["Al", 0.6092, 0.5847, 0.9283], ["B", 0.3459, 0.7002, 0.7962], ["Al", 0.9194, 0.3576, 0.5013], ["Al", 0.4425, 0.0154, 0.6835], ["O", 0.7199, 0.7786, 0.6111], ["Al", 0.8127, 0.0833, 0.5316], ["B", 0.8434, 0.8997, 0.4769], ["O", 0.0588, 0.3251, 0.5346], ["Al", 0.8366, 0.5188, 0.8969], ["O", 0.3522, 0.8541, 0.4386], ["O", 0.0884, 0.1564, 0.769], ["O", 0.2815, 0.2898, 0.4744], ["O", 0.4298, 0.6036, 0.5726], ["O", 0.4169, 0.8993, 0.7257], ["O", 0.5359, 0.6713, 0.714], ["O", 0.5007, 0.2254, 0.9497], ["O", 0.4326, 0.4511, 0.6968], ["B", 0.1788, 0.0843, 0.7534], ["B", 0.4238, 0.1224, 0.6056], ["O", 0.9075, 0.1892, 0.5052], ["B", 0.8365, 0.4793, 0.5778], ["O", 0.214, 0.5546, 0.9599], ["O", 0.8168, 0.4106, 0.5406], ["B", 0.468, 0.8756, 0.8237], ["O", 0.5515, 0.4118, 0.5354], ["O", 0.1692, 0.9035, 0.5799], ["B", 0.0764, 0.0078, 0.861], ["Al", 0.7881, 0.4354, 0.7484], ["O", 0.7455, 0.0979, 0.7026], ["Al", 0.9597, 0.4017, 0.8294], ["O", 0.48, 0.0342, 0.4697], ["O", 0.9328, 0.8096, 0.6076], ["O", 0.1299, 0.6531, 0.6296], ["O", 0.489, 0.2193, 0.801], ["B", 0.8282, 0.7579, 0.6279], ["Al", 0.2081, 0.983, 0.6256], ["Al", 0.7522, 0.3632, 0.6523], ["O", 0.9902, 0.4538, 0.4668], ["O", 0.0675, 0.1867, 0.9722], ["O", 0.2431, 0.872, 0.516], ["O", 0.2534, 0.8701, 0.8892], ["Al", 0.6162, 0.8899, 0.615], ["O", 0.1046, 0.7212, 0.5462], ["O", 0.1159, 0.6614, 0.8823], ["B", 0.0935, 0.1663, 0.8108], ["O", 0.4452, 0.599, 0.8597], ["Al", 0.1434, 0.1345, 0.9303], ["Al", 0.5272, 0.5931, 0.8135], ["O", 0.9406, 0.9565, 0.7207], ["O", 0.1794, 0.1365, 0.5333], ["O", 0.8886, 0.3924, 0.7841]]}, "definitions": "The barrier for holes is the channel's valence edge less the insulator's, and that for electrons is the insulator's conduction edge less the channel's. By our own rule, the glass's valence edge passes over one filled level for every 20 anions, which in oxides usually puts it 0.2 to 0.7 eV under the highest, and with nitrogen can put it further. Its conduction edge passes over up to as many empty levels that are spread over fewer than ten atoms.", "run_times": ["r²SCAN and HSE06 on the channel's crystal in our DFT code (8 atoms): 40 s on 16 vCPUs (AMD EPYC).", "melt, quench and vibrations of the glass with PET-MAD, 6 runs (125 atoms): 1,230 to 2,895 s each on 4 vCPUs (AMD EPYC, Intel Xeon).", "r²SCAN relaxation of the glass in our DFT code, 6 runs (125 atoms): 151 to 278 s each on 16 vCPUs (AMD EPYC).", "levels of the glass in our DFT code, once with HSE06 and twice with dielectric-dependent PBE0, 6 runs (125 atoms): 172 to 465 s each on 16 vCPUs (AMD EPYC, Intel Xeon).", "melt and quench of the insulator on the channel with PET-MAD, 10 runs (254 atoms): 1,267 to 2,051 s each on 16 vCPUs (AMD EPYC).", "r²SCAN relaxation of the stack in our DFT code, 10 runs (254 atoms): 159 to 677 s each on 16 vCPUs (AMD EPYC, Intel Xeon)."]}